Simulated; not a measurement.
{"formula": "NiAl0.733Ga0.267", "space_group": "Pm-3m", "property": "random alloy", "of": {"alloy": "NiAl1-xGax", "x": 0.267}, "method": {"name": "r²SCAN on a special quasirandom cell of 60 atoms, at 0 K and without the entropy of mixing", "program": "The DFT code, and icet 4.0 for the arrangement", "known_error": "We have no test on such alloys, and in our tests on eight alloys of two metals, the mixing energy missed the measured or fitted one by 17 meV per atom on average, and by 48 in Cu–Au."}, "notes": ["Neither end member was found to have moments, and the cell was calculated without spin.", "The distances are means over each shared site's 8 nearest atoms.", "The formation energy is relative to ferromagnetic fcc Ni, fcc Al and α-Ga."], "values": {"mixing_energy_meV_per_atom": -1.5, "interaction_parameter_eV_per_shared_site": -0.015, "formation_energy_eV_per_atom": -0.594, "density_g_per_cm3": 6.84, "volume_Å3_per_atom": 11.78, "volume_above_vegards_law_percent": -0.1, "mean_nearest_neighbour_distances_Å": {"Ni–Al": 2.48, "Ni–Ga": 2.48}}, "structure": {"cell": {"a": 2.867}, "sites": [["Ni", "1a", 0, 0, 0], [{"Al": 0.733, "Ga": 0.267}, "1b", 0.5, 0.5, 0.5]], "relaxed_in": "r²SCAN", "starting_structure": "one between the relaxed NiAl and NiGa, both begun in the structure of NiAl, which is a measured one from the Crystallography Open Database"}, "ground_state": {"method": "r²SCAN", "program": "dft", "energy_above_hull_meV_per_atom": 9}, "notes_on_the_results": {"notes": ["Among measured and predicted phases the hull is of NiAl (Pm-3m) and NiGa (P6/mmm), and lies 11 meV per atom below the end members in this structure, from which the mixing energy is taken.", "The mixing energy takes the end members on the cell's own k-points, and would be −1.3 meV per atom with them on their usual meshes. In our tests on small cells of metals, the k-points left errors of up to 4 meV per atom in the mixing energy.", "The structure is the supercell's average, in NiAl's symmetry, and the atoms lie up to 0.03 Å from its sites. A learned potential took the relaxation's first steps, and DFT finished it.", "The NiGa on the hull lies 41 meV per atom below a measured form, which is in space group Pm-3m (COD 1523760)."]}, "run_times": {"this_property": ["r²SCAN single point, 4 runs (2 atoms): from 3 s (500 k-points, spin-polarised) to 3 s (2,916 k-points, spin-polarised, light settings) on 4 vCPUs (Intel Xeon), summing to 12 s.", "r²SCAN relaxation, 2 runs (2 atoms, 5 steps): 4 s (3,456 k-points) and 5 s (9,826 k-points) on 4 vCPUs (Intel Xeon).", "r²SCAN single point with band energies (2 atoms, 2,048 k-points, bands at 288 k-points): 3 s on 4 vCPUs (Intel Xeon).", "The learned potential PET-OMat, first guess at the structure, which DFT may not use (2 atoms): 8 s on 4 vCPUs (AMD EPYC).", "r²SCAN single point, 6 runs (2 atoms): from 5 s (2,916 k-points, light settings) to 71 s (4,500 k-points) on 4 vCPUs (Intel Xeon), summing to 2.5 min.", "r²SCAN single point (60 atoms, 150 k-points): 4.5 min on 16 vCPUs (Intel Xeon).", "r²SCAN relaxation, 2 runs (2 atoms): 10 s (3,456 k-points, 6 steps) and 12 s (8,192 k-points, 4 steps) on 4 vCPUs (Intel Xeon).", "r²SCAN relaxation (60 atoms, 60 k-points, 4 steps): 3.5 min on 16 vCPUs (Intel Xeon).", "r²SCAN single point with band energies (2 atoms, 2,048 k-points, bands at 288 k-points): 7 s on 4 vCPUs (Intel Xeon).", "The learned potential PET-MAD, relaxations of the shaken end members, with the choice of their supercell (60 atoms): 38 s on 4 vCPUs (AMD EPYC).", "icet and the learned potential PET-MAD, search for a special quasirandom structure, and its relaxation to start DFT from (60 atoms): 30 s on 4 vCPUs (AMD EPYC).", "Together these used 2.4 vCPU-hours.", "Its runs, timed or not, include those on its pure end members."]}}